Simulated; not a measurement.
{"formula": "BaPtO3", "space_group": "P6_3mc", "property": "orbital make-up of the electronic states", "method": {"name": "r²SCAN, with Löwdin's projections of the states", "program": "our DFT code", "known_error": "In our tests on 61 crystals, our DFT code and VASP agreed within 0.05 eV on a centre and 1 point on a share nine times in ten, but another choice of orbitals often changes a share by 10 to 60% of itself, and typically moves a centre by 0.1 eV, or by 0.3 for an early metal's d and 0.7 for a metal's p."}, "notes": ["Our DFT code projects the states on free atoms' orbitals, made orthogonal by Löwdin's method, and our own script averages over energy, so counts and shares are approximate.", "A shell's centre is the mean energy of the middle 80% of its filled states, over all its element's atoms, and its marks are the means around their 10% and 90% points. Its count includes its share of the bonds, so a formally empty shell has one too.", "What a shell has below the lowest energy that is counted, as in the 2s bands of N, O and F, is left out, so its count can be short.", "Energies are from the valence-band top, and states are counted down to −12 eV, or −17 for Ba 5p. A shell may have gaps between its marks, so its centre is a mean and needn't be a level. Weight in a distant band can pull a mark far out, and the centre too.", "The shares of the highest filled and the lowest empty state are means over any states that are degenerate with them. Those within 0.3 eV can differ, since a flatter band nearby can outweigh that state.", "The rest of the states lies in shells that aren't named, such as most elements' outer s, or in no orbital, as between the atoms. Most metals' empty p shells aren't projected on, so their neighbours' counts and shares take in part of that weight.", "The empty d shell of Ba is projected on for the shares, and not for the counts.", "The d shell of Ba is wide enough to take in part of the neighbours' states, so its weight in the filled states can be too high.", "These states are calculated without spin–orbit coupling, which would split Ba 5p and Pt 5d.", "The remaining notes are on the crystal's structure and ground state.", "In our tests on compounds of Rh, Ir, Pd, Pt or Au with oxygen or a halogen, the gap in r²SCAN was typically 30 to 50% narrower than HSE06's, which may itself be too wide.", "With spin–orbit coupling a gap in r²SCAN is usually too narrow, so it needn't be nearer the real one than the gap without."], "caution": "The crystal's structure or ground state is in some doubt; see the notes after the results.", "structure": {"cell": {"a": 5.703, "c": 5.557}, "sites": [["Ba", "2b", "1/3", "2/3", 0], ["Pt", "2a", 0, 0, 0.1271], ["O", "6c", 0.1502, 0.8498, 0.3757]], "relaxed_in": "r²SCAN", "starting_structure": "a calculated one from the Alexandria database"}, "values": {"filled_shells": {"Ba 5p": {"electrons_per_atom": 5.9, "centre_eV": -11.86, "lower_mark_eV": -12.0, "upper_mark_eV": -11.0}, "Pt 5d": {"electrons_per_atom": 7.7, "centre_eV": -3.93, "lower_mark_eV": -6.6, "upper_mark_eV": -0.7}, "O 2p": {"electrons_per_atom": 5.0, "centre_eV": -3.38, "lower_mark_eV": -6.3, "upper_mark_eV": -1.0}}, "shares_within_0.3_eV_of_the_valence_band_top_percent": {"O 2p": 54, "Pt 5d": 41, "Ba 5d": 3, "the rest": 2}, "shares_within_0.3_eV_of_the_conduction_band_bottom_percent": {"Pt 5d": 44, "O 2p": 37, "Ba 5d": 8, "the rest": 10}, "shares_of_the_highest_filled_state_percent": {"O 2p": 55, "Pt 5d": 41, "Ba 5d": 3, "the rest": 2}, "shares_of_the_lowest_empty_state_percent": {"Pt 5d": 44, "O 2p": 37, "Ba 5d": 8, "the rest": 12}}, "ground_state": {"method": "r²SCAN", "program": "our DFT code", "energy_above_hull_meV_per_atom": 23, "magnetic_order": "none"}, "notes_on_the_results": {"notes": ["The highest energy at which Ba 5p holds most of the states is −11.67 eV, and the next band begins 3.85 eV above that.", "The remaining notes are on the crystal's structure and ground state.", "The crystal lies 23 meV per atom above another structure of this formula, one built by analogy with a form of BaMnO₃, in space group P6_3cm."]}, "run_times": {"this_property": ["Our DFT code, r²SCAN single point with density of states, 2 runs (10 atoms, 5×5×5 k-mesh, 1,210-point k-mesh for the density of states): 11 to 16 s each on 16 vCPUs (AMD EPYC).", "Of these, the runs added for the analysis of the shells (methods run: r²SCAN) used 2.9 vCPU-minutes.", "Of these, the runs added for the analysis of the band edges (methods run: r²SCAN) used 4.3 vCPU-minutes.", "A calculation may also rest on runs that weren't added for it."]}}